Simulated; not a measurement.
{"formula": "Ti2Rh2SbAs", "space_group": "Pm", "property": "point defect", "of": {"defect": "As vacancy", "site": ["As", "1b", 0.6196, 0.5, 0.3692]}, "method": {"name": "HSE06 supercell at one k-point, with the atoms held where r²SCAN left them after a search in PBEsol, and corrected for its size", "program": "VASP 6.6.1, with our DFT code for the band gap and the permittivities, and pydefect 0.10.1 for the correction"}, "notes": ["Each charge's spin was chosen at a k-point that splits degenerate levels, and in PBEsol unless another came close there, so a higher one may be the true one."], "caution": "Some of these results are doubtful; see the notes after them.", "structure": {"cell": {"a": 10.365, "b": 4.228, "c": 10.377, "beta": 109.5}, "sites": [["Ti", "1a", 0, 0, 0], ["Ti", "1a", 0.242, 0, 0.7521], ["Ti", "1a", 0.4932, 0, 0.4865], ["Ti", "1a", 0.7484, 0, 0.2462], ["Ti", "1b", 0.1203, 0.5, 0.363], ["Ti", "1b", 0.3678, 0.5, 0.1224], ["Ti", "1b", 0.6268, 0.5, 0.8768], ["Ti", "1b", 0.8684, 0.5, 0.6208], ["Rh", "1a", 0.2417, 0, 0.9986], ["Rh", "1a", 0.4967, 0, 0.7472], ["Rh", "1a", 0.7386, 0, 0.4892], ["Rh", "1a", 0.9984, 0, 0.2416], ["Rh", "1b", 0.1186, 0.5, 0.6287], ["Rh", "1b", 0.3684, 0.5, 0.3623], ["Rh", "1b", 0.6286, 0.5, 0.1279], ["Rh", "1b", 0.8779, 0.5, 0.8781], ["Sb", "1a", 0.4963, 0, 0.9988], ["Sb", "1a", 0.7474, 0, 0.7461], ["Sb", "1a", 0.9955, 0, 0.4949], ["Sb", "1b", 0.3691, 0.5, 0.6189], ["As", "1a", 0.2455, 0, 0.2447], ["As", "1b", 0.1212, 0.5, 0.8745], ["As", "1b", 0.6196, 0.5, 0.3692], ["As", "1b", 0.8733, 0.5, 0.1222]], "relaxed_in": "r²SCAN", "starting_structure": "a calculated one from the Open Quantum Materials Database"}, "values": {"host_band_gap_eV": 1.5, "stable_charges": [1, 0, -1, -2, -3], "further_charges_may_be_stable": true, "transition_levels": [{"charges": "+1/0", "above_valence_band_eV": 0.56, "below_conduction_band_eV": 0.94}, {"charges": "0/-1", "above_valence_band_eV": 0.63, "below_conduction_band_eV": 0.87}, {"charges": "-1/-2", "above_valence_band_eV": 0.89, "below_conduction_band_eV": 0.61}, {"charges": "-2/-3", "above_valence_band_eV": 1.28, "below_conduction_band_eV": 0.22}]}, "ground_state": {"method": "r²SCAN", "program": "our DFT code", "energy_above_hull_meV_per_atom": 18, "magnetic_order": "none"}, "notes_on_the_results": {"notes": ["Charges from +3 to −3 were calculated, in a supercell of 72 atoms whose images lie 10.4 Å apart. There, at one mean-value k-point, away from Γ, VASP relaxed 19 defect structures with PBEsol, and then, with r²SCAN, the best at each charge that the defect held. A relaxation stops, often at its first step in the second functional, once it is predicted to gain under 4 meV more in the first or 8 meV in the second, and that gain is counted. One that runs out of steps may have up to 50 meV left. The size correction (after Kumagai and Oba) uses a static permittivity of 25 to 26 by axis. Of three sites it is on the one that is lowest at a charge of +1, by 0.09 and 0.11 eV in PBEsol. Its other charges were started only there, and on another site its levels may differ. Of the four sites that As has, only three were calculated.", "VASP then ran HSE06 on five of the defect's structures and on the perfect cell, with the atoms held. Those are the states that were stable in r²SCAN or might become so, and the hybrid hasn't tested any other charge. The valence-band top is the perfect cell's highest level, moved by r²SCAN's step from its k-point to the true top, and the gap of 1.5 eV is HSE06's by our DFT code. These values leave out spin–orbit coupling, which narrows the ground state's gap by 0.04 eV.", "As the Fermi level rises through the gap, the defect's charge seems to go from +1 to 0, then −1, then −2, then −3. (+1/0) lies 0.56 eV above the valence-band top and 0.94 eV below the conduction-band bottom. (0/−1) lies 0.63 eV above the valence-band top and 0.87 eV below the conduction-band bottom. (−1/−2) lies 0.89 eV above the valence-band top and 0.61 eV below the conduction-band bottom. (−2/−3) lies 1.28 eV above the valence-band top and 0.22 eV below the conduction-band bottom.", "Counting from the valence-band top, the study from r²SCAN's energies, in the same gap, has (+1/0) at 0.58 eV; (0/−1) at 0.71 eV; (−1/−2) at 0.96 eV; (−2/−3) at 1.21 eV.", "At a charge of +1, its 4 nearest Rh (at first 2.54 to 2.58 Å away) move about 0.05 Å inwards, and its 6 nearest Ti (at first 2.96 to 3.00 Å away) move about 0.1 Å outwards. At a charge of 0, with one unpaired electron and 68% of the atoms' spin on three Ti, its 4 nearest Rh (at first 2.54 to 2.58 Å away) move by under 0.05 Å on average, and its 6 nearest Ti (at first 2.96 to 3.00 Å away) move about 0.05 Å outwards. At a charge of −1, with two unpaired electrons and 57% of the atoms' spin on three Ti, its 4 nearest Rh (at first 2.54 to 2.58 Å away) move by under 0.05 Å on average, and its 6 nearest Ti (at first 2.96 to 3.00 Å away) move by under 0.05 Å on average. At a charge of −2, with three unpaired electrons and 77% of the atoms' spin on six Ti, its 4 nearest Rh (at first 2.54 to 2.58 Å away) move about 0.05 Å outwards, and its 6 nearest Ti (at first 2.96 to 3.00 Å away) move by under 0.05 Å on average. At a charge of −3, with two unpaired electrons and 80% of the atoms' spin on six Ti, its 4 nearest Rh (at first 2.54 to 2.58 Å away) move about 0.05 Å outwards, and its 6 nearest Ti (at first 2.96 to 3.00 Å away) move about 0.05 Å inwards.", "That near the conduction-band bottom, and at so high a charge, (−2/−3) may not lie in the gap at all, given the error of the correction for the cell's size.", "The study in r²SCAN has these doubts, which the hybrid hasn't tested. A separate search, for the crystal's doping limits, found this defect lower, with a formation energy at the valence-band top of 5.05 eV at a charge of −2, 6.21 eV at −3 and 7.49 eV at −4, though perhaps on another site. So a stable charge or a level may be missing or wrong here.", "In r²SCAN another spin lay about as low at a charge of −3. The hybrid wasn't run with that spin, so such a charge may be more stable than it seems here.", "The charge 0 is stable by only 0.03 eV, which is within this method's error, so it may not be stable at all.", "The remaining notes are on the crystal's structure and ground state.", "Without spin–orbit coupling, a narrow gap in r²SCAN of a compound of Sb, Te, Hg or Tl can be too wide as well as too narrow."], "on_the_method": {"known_error": "This sort of defect wasn't checked systematically, but donors' levels deeper than 0.1 eV were 0.3 eV from measured ones on average, and anion vacancies' 0.5 eV."}}, "run_times": {"this_property": ["Our DFT code, r²SCAN single point (24 atoms, 24 k-points): 48 s on 4 vCPUs (Intel Xeon).", "Our DFT code, HSE06 single point with band energies (24 atoms, 48 k-points, bands at 3 k-points): 10 min on 32 vCPUs (Intel Xeon).", "Our DFT code, r²SCAN single point with band energies (24 atoms, 48 k-points, bands at 4 k-points): 10 s on 16 vCPUs (AMD EPYC).", "Our DFT code, r²SCAN DFPT Γ-point phonons, permittivity and Born charges with their ground state (24 atoms, 60 k-points, further k-points of its own for the field's response): 14 min on 16 vCPUs (Intel Xeon).", "pydefect, finite-size charge corrections, 26 runs: 2 to 3 s each on 4 vCPUs, summing to 60 s.", "Its runs, timed or not, include those on the perfect crystal, and the semilocal search for the defect's structures."]}}